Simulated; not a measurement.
{"formula": "KBaHgBi", "space_group": "F-43m", "property": "effective masses", "method": {"name": "r²SCAN+rVV10 without spin–orbit coupling or phonons, as the bare bands' conductivity masses, averaged over each edge's carriers at 300 K", "program": "The DFT code and BoltzTraP2 26.3.1"}, "notes": ["The distance to the next band is the least at one k-point, among the states within 0.1 eV of the edge.", "Spin–orbit coupling on its heavy atoms can change the masses markedly.", "Coordinates of k are in the reciprocal axes of the conventional cell.", "The remaining notes are on the crystal's structure and ground state.", "The ground state's two gaps alone don't show whether spin–orbit coupling has inverted the bands.", "Without spin–orbit coupling, the gap in r²SCAN+rVV10 of a compound of Pb, Bi or Po can be far wider than the real one, as it is in PbTe and Bi₂Te₃.", "With spin–orbit coupling a gap in r²SCAN+rVV10 is usually too narrow, unless the bands are inverted, so it needn't be nearer the real one than the gap without."], "caution": "Some of these results are doubtful; see the notes after them.", "structure": {"cell": {"a": 8.329}, "sites": [["K", "4a", 0, 0, 0], ["Ba", "4b", 0.5, 0.5, 0.5], ["Hg", "4c", 0.25, 0.25, 0.25], ["Bi", "4d", 0.75, 0.75, 0.75]], "relaxed_in": "r²SCAN+rVV10", "starting_structure": "a calculated one from the Open Quantum Materials Database"}, "values": {"electron_mass_mₑ": 0.2, "electron_density_of_states_mass_mₑ": 1.3, "effective_density_of_conduction_states_at_300_K_per_cm3": 3.5e+19, "conduction_bottom_at": "near k = (0.43, 0.01, 0.01)", "distance_to_the_next_conduction_band_eV": 1.13, "hole_mass_mₑ": 0.41, "hole_density_of_states_mass_mₑ": 2.1, "effective_density_of_valence_states_at_300_K_per_cm3": 7.4e+19, "valence_top_at": "near k = (0.41, 0.41, 0.41)", "distance_to_the_next_valence_band_eV": 0.5}, "ground_state": {"method": "r²SCAN+rVV10", "program": "dft", "energy_above_hull_meV_per_atom": 0, "magnetic_order": "none"}, "notes_on_the_results": {"notes": ["Spin–orbit coupling may invert these bands, which would make these masses false."], "on_the_method": {"known_error": "Spin–orbit coupling takes much of this crystal's gap, so these masses can be far off, which our tests don't cover."}}, "run_times": {"this_property": ["r²SCAN+rVV10 single point with band energies, 5 runs (4 atoms, 4×4×4 k-mesh): from 4 s (bands at 2 k-points) to 11 s (bands at 252 k-points) on 4 vCPUs, summing to 41 s.", "r²SCAN+rVV10 single point with band energies, 2 runs (4 atoms, 4×4×4 k-mesh, bands at 320 k-points): 8 to 10 s each on 16 vCPUs (Intel Xeon).", "BoltzTraP2, band interpolation and Boltzmann transport (4 atoms, 3 bands, 582 irreducible k-points): 13 s on 4 vCPUs (AMD EPYC).", "Together these used 8.4 vCPU-minutes."]}}